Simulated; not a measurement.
{"formula": "Ca4Al2Si2O11", "space_group": "C2", "property": "Seebeck coefficient against doping and temperature", "of": {"carriers": "electrons"}, "method": {"name": "Boltzmann equation at a constant relaxation time, on r²SCAN's bands with spin–orbit coupling", "program": "The DFT code and BoltzTraP2 26.3.1"}, "notes": ["BoltzTraP2 interpolated the bands from 433 k-points that symmetry leaves distinct, and misses further points near the edges by about 1 meV.", "Each mass is that of one parabolic band with as many electrons and the same conductivity or Seebeck coefficient.", "The values without an axis are for grains of all orientations side by side. In so low a symmetry the axes are the conductivity's principal ones, which are found anew at each doping and temperature.", "While one sign of carrier conducts, the coefficient depends on how the relaxation time changes with energy, and not on its length. The second set of values has scattering in proportion to the density of states, which in doped crystals missed measurements by more, nearly always falling short, and sometimes had the wrong sign.", "Doping only moves the Fermi level in the static crystal's bands, which is crude at 10²¹ per cm³. Phonon drag and polarons are left out, and whether the crystal can be so doped or so heated isn't calculated.", "The remaining notes are on the crystal's structure and ground state.", "The gap in r²SCAN is typically 20 to 30% too narrow, by our tests."], "caution": "Some of these results are doubtful; see the notes after them.", "values": {"net_doping_per_cm3": [1e+18, 1e+19, 1e+20, 1e+21], "seebeck_coefficient_microvolt_per_K": {"300 K": [-408, -217, -72, -29], "600 K": [-502, -307, -134, -56], "900 K": [-565, -368, -188, -83]}, "seebeck_coefficient_with_scattering_by_density_of_states_microvolt_per_K": {"300 K": [-355, -170, -36, 8], "600 K": [-442, -247, -75, 6], "900 K": [-493, -296, -112, -1]}, "seebeck_coefficient_by_axis_microvolt_per_K": {"best conducting": {"300 K": [-410, -220, -76, -29], "600 K": [-509, -314, -144, -57], "900 K": [-575, -378, -197, -83]}, "second": {"300 K": [-410, -220, -76, -26], "600 K": [-509, -314, -144, -53], "900 K": [-575, -379, -198, -79]}, "third": {"300 K": [-402, -210, -57, -48], "600 K": [-479, -282, -98, -79], "900 K": [-525, -328, -139, -107]}}, "conductivity_over_relaxation_time_1e18_per_ohm_m_s": {"300 K": [0.053, 0.53, 4.8, 26], "600 K": [0.049, 0.48, 4.4, 26], "900 K": [0.043, 0.43, 4.0, 25]}, "conductivity_over_relaxation_time_by_axis_1e18_per_ohm_m_s": {"best conducting": {"300 K": [0.059, 0.59, 5.6, 38], "600 K": [0.056, 0.56, 5.3, 36], "900 K": [0.052, 0.52, 4.9, 35]}, "second": {"300 K": [0.059, 0.59, 5.5, 37], "600 K": [0.056, 0.56, 5.3, 36], "900 K": [0.052, 0.51, 4.9, 34]}, "third": {"300 K": [0.041, 0.41, 3.2, 4.2], "600 K": [0.034, 0.34, 2.7, 5.5], "900 K": [0.026, 0.26, 2.1, 6.7]}}, "fermi_level_above_the_conduction_band_bottom_eV": {"300 K": [-0.06, 0.01, 0.14, 0.45], "600 K": [-0.17, -0.05, 0.12, 0.44], "900 K": [-0.31, -0.13, 0.08, 0.42]}, "conductivity_mass_in_electron_masses": {"300 K": [0.53, 0.53, 0.59, 1.1], "600 K": [0.58, 0.58, 0.64, 1.1], "900 K": [0.65, 0.66, 0.71, 1.1]}, "seebeck_mass_in_electron_masses": {"300 K": [0.51, 0.52, 0.53, 0.96], "600 K": [0.53, 0.54, 0.56, 0.96], "900 K": [0.58, 0.58, 0.62, 0.97]}, "highest_power_factor_over_relaxation_time_1e10_W_per_m_K2_s": {"300 K": 2.9, "600 K": 8.3, "900 K": 18}, "doping_at_that_power_factor_per_cm3": {"300 K": 3e+19, "600 K": 1e+21, "900 K": 1e+21}, "seebeck_coefficient_at_that_power_factor_microvolt_per_K": {"300 K": -136, "600 K": -56, "900 K": -83}, "with_a_coefficient_of_at_least_100_microvolt_per_K": {"highest_power_factor_over_relaxation_time_1e10_W_per_m_K2_s": {"600 K": 8.0, "900 K": 16}, "doping_at_that_power_factor_per_cm3": {"600 K": 1e+20, "900 K": 5e+20}, "seebeck_coefficient_at_that_power_factor_microvolt_per_K": {"600 K": -134, "900 K": -100}}, "gap_of_these_bands_eV": 5.57}, "structure": {"cell": {"a": 9.146, "b": 5.206, "c": 9.125, "beta": 109.52}, "sites": [["Ca", "2a", 0, 0, 0], ["Ca", "2b", 0, 0.5685, 0.5], ["Ca", "4c", 0.2382, 0.5061, 0.2215], ["Al", "4c", 0.1277, 0.507, 0.8793], ["Si", "4c", 0.1095, 0.0157, 0.3389], ["O", "2a", 0, 0.5334, 0], ["O", "4c", 0.0163, 0.7931, 0.7535], ["O", "4c", 0.0203, 0.2893, 0.2812], ["O", "4c", 0.1662, 0.9541, 0.5193], ["O", "4c", 0.2249, 0.2251, 0.9906], ["O", "4c", 0.2483, 0.9957, 0.2622]], "relaxed_in": "r²SCAN", "starting_structure": "a calculated one from the Materials Cloud three-dimensional crystals database, as copied in the data set Massive Atomic Diversity"}, "ground_state": {"method": "r²SCAN", "program": "dft", "energy_above_hull_meV_per_atom": 34, "magnetic_order": "none"}, "notes_on_the_results": {"notes": ["The bands have a gap of 5.57 eV, against a gap of 5.57 eV without spin–orbit coupling.", "Within 0.3 eV of their bottom, the conduction bands have minima at Γ (one valley).", "The highest power factor is sought among the dopings of 10¹⁷ to 10²¹ per cm³ that give the coefficient the carriers' own sign, and leave the Fermi level within 0.5 eV of the gap. At 600 and 900 K it is still rising at one of those limits. At 600 and 900 K its coefficient is under 100 μV/K in size, so the carriers' own conduction of heat would leave a poor thermoelectric."], "on_the_method": {"known_error": "In our only tests with gaps over 1 eV in r²SCAN, on three oxides and TiCoSb, whose gaps reach 2.2 eV, it fell short of all 14 measured coefficients, typically by a third."}}, "run_times": {"this_property": ["r²SCAN+SOC single point with band energies, 3 runs (19 atoms, 64 k-points): from 44 s (bands at 57 k-points) to 2.6 min (bands at 292 k-points) on 16 vCPUs (AMD EPYC), summing to 4.6 min.", "BoltzTraP2, band interpolation and Boltzmann transport (19 atoms, 26 bands, 433 irreducible k-points): 17 s on 4 vCPUs (Intel Xeon).", "BoltzTraP2, band interpolation and search for valleys (19 atoms, 26 bands, 433 irreducible k-points): 6 s on 4 vCPUs (Intel Xeon).", "Together these used 75 vCPU-minutes."]}}